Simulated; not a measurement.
{"series": "Al0.67Sc0.33N with 3n Ge on cation sites and n cation vacancies, in a cell of 48 formula units, stress-free", "what_changes": "the number n", "about": "These values are gathered from the members' own records, and the series may have further members that aren't given here. A pair of members is compared in the methods that have both. The methods disagree on it if two put it in opposite orders, each by more than any stated margin, and it's otherwise too close to tell if one is within that margin. Signs are counted likewise. A percentage is null where the mean size is within the margin. Agreement between methods doesn't show that they're right.", "quantities": [{"quantity": "the rock salt phase's energy over the wurtzite phase's, in meV per formula unit", "methods_and_checks": ["DFT, from structures that the learned potential PET-MAD proposed. Each semilocal functional has its own relaxations, and any other method is a single point on those of r²SCAN+rVV10. Rock salt's cations are always quasi-random. The nearest checks against measurements follow, for r²SCAN+rVV10. The dopant's share past which rock salt is lower than wurtzite, against where it first appears in films: 33% off on 4 values (mark 25%). This missed our marks. It's 49% against 35 to 40% in AlScN, 37% against 58% in ZnMgO, and 19% against 30% in AlCrN."], "members": [{"member": "n = 0 (Al32Sc16N48)", "r²SCAN+rVV10": 101.9, "r²SCAN": 147.4, "PBEsol": 26.4, "LDA": 3.3, "HSE06": 109.0}, {"member": "n = 1 (Al28Sc16Ge3N48)", "r²SCAN+rVV10": 119.0, "r²SCAN": 165.0, "PBEsol": 47.8, "LDA": 24.6, "HSE06": 133.7}, {"member": "n = 2 (Al24Sc16Ge6N48)", "r²SCAN+rVV10": 127.0, "r²SCAN": 173.5, "PBEsol": 60.7, "LDA": 37.3, "HSE06": 149.6}, {"member": "n = 3 (Al20Sc16Ge9N48)", "r²SCAN+rVV10": 125.7, "r²SCAN": 168.9, "PBEsol": 69.7, "LDA": 48.9, "HSE06": 152.8}], "agreement": {"margin": 2.0, "all methods": {"on_each_member's_sign": {"agree": 4, "disagree": 0}, "on_each_pair's_order": {"agree": 5, "disagree": 1}}, "r²SCAN against r²SCAN+rVV10": {"on_each_member's_sign": {"agree": 4, "disagree": 0}, "on_each_pair's_order": {"agree": 5, "disagree": 0, "too_close_to_tell": 1}, "mean_difference": 45.3, "mean_absolute_difference_as_percent_of_the_mean_size": 38.3, "mean_absolute_difference_in_changes_between_members_as_percent_of_their_mean_size": 12.7}, "PBEsol against r²SCAN+rVV10": {"on_each_member's_sign": {"agree": 4, "disagree": 0}, "on_each_pair's_order": {"agree": 5, "disagree": 0, "too_close_to_tell": 1}, "mean_difference": -67.2, "mean_absolute_difference_in_changes_between_members_as_percent_of_their_mean_size": 77.3}, "LDA against r²SCAN+rVV10": {"on_each_member's_sign": {"agree": 4, "disagree": 0}, "on_each_pair's_order": {"agree": 5, "disagree": 0, "too_close_to_tell": 1}, "mean_difference": -89.9, "mean_absolute_difference_as_percent_of_the_mean_size": 75.9, "mean_absolute_difference_in_changes_between_members_as_percent_of_their_mean_size": 85.5}, "HSE06 against r²SCAN+rVV10": {"on_each_member's_sign": {"agree": 4, "disagree": 0}, "on_each_pair's_order": {"agree": 5, "disagree": 0, "too_close_to_tell": 1}, "mean_difference": 17.9, "mean_absolute_difference_as_percent_of_the_mean_size": 15.1, "mean_absolute_difference_in_changes_between_members_as_percent_of_their_mean_size": 82.8}}}, {"quantity": "the wurtzite phase's gap, in eV", "methods_and_checks": ["DFT, from structures that the learned potential PET-MAD proposed. Each semilocal functional has its own relaxations, and any other method is a single point on those of r²SCAN+rVV10. The gap counts a defect's level. The nearest checks against measurements follow. The HSE06 gap, against AlScN, AlBN, AlYN and ZnMgO films: 12% off on 13 values (mark 10%); the changes are 39% off; 7 of 8 go the right way. This missed our marks."], "members": [{"member": "n = 0 (Al32Sc16N48)", "r²SCAN+rVV10": 3.7, "r²SCAN": 3.75, "PBEsol": 3.19, "LDA": 3.14, "HSE06": 4.58}, {"member": "n = 1 (Al28Sc16Ge3N48)", "r²SCAN+rVV10": 2.95, "r²SCAN": 2.96, "PBEsol": 2.5, "LDA": 2.53, "HSE06": 3.79}, {"member": "n = 2 (Al24Sc16Ge6N48)", "r²SCAN+rVV10": 2.63, "r²SCAN": 2.65, "PBEsol": 2.2, "LDA": 2.26, "HSE06": 3.43}, {"member": "n = 3 (Al20Sc16Ge9N48)", "r²SCAN+rVV10": 2.58, "r²SCAN": 2.59, "PBEsol": 2.14, "LDA": 2.27, "HSE06": 3.33}], "agreement": {"margin": 0.03, "all methods": {"on_each_member's_sign": {"agree": 4, "disagree": 0}, "on_each_pair's_order": {"agree": 5, "disagree": 0, "too_close_to_tell": 1}}, "r²SCAN against r²SCAN+rVV10": {"on_each_member's_sign": {"agree": 4, "disagree": 0}, "on_each_pair's_order": {"agree": 6, "disagree": 0}, "mean_difference": 0.0225, "mean_absolute_difference_as_percent_of_the_mean_size": 0.8, "mean_absolute_difference_in_changes_between_members_as_percent_of_their_mean_size": 3.5}, "PBEsol against r²SCAN+rVV10": {"on_each_member's_sign": {"agree": 4, "disagree": 0}, "on_each_pair's_order": {"agree": 6, "disagree": 0}, "mean_difference": -0.458, "mean_absolute_difference_as_percent_of_the_mean_size": 15.4, "mean_absolute_difference_in_changes_between_members_as_percent_of_their_mean_size": 6.8}, "LDA against r²SCAN+rVV10": {"on_each_member's_sign": {"agree": 4, "disagree": 0}, "on_each_pair's_order": {"agree": 5, "disagree": 0, "too_close_to_tell": 1}, "mean_difference": -0.415, "mean_absolute_difference_as_percent_of_the_mean_size": 14.0, "mean_absolute_difference_in_changes_between_members_as_percent_of_their_mean_size": 21.7}, "HSE06 against r²SCAN+rVV10": {"on_each_member's_sign": {"agree": 4, "disagree": 0}, "on_each_pair's_order": {"agree": 6, "disagree": 0}, "mean_difference": 0.818, "mean_absolute_difference_as_percent_of_the_mean_size": 27.6, "mean_absolute_difference_in_changes_between_members_as_percent_of_their_mean_size": 11.7}}}, {"quantity": "the barrier to uniform reversal by the layered hexagonal structure, in meV per formula unit", "methods_and_checks": ["DFT, from structures that the learned potential PET-MAD proposed. Each semilocal functional has its own relaxations, and any other method is a single point on those of r²SCAN+rVV10. A barrier is its top over the starting state, so it leaves out the larger climb from any lower structure on the way. Barriers have no measured values. The nearest checks against measurements follow, for r²SCAN+rVV10. The steepest slope of a uniform reversal's energy against its polarisation, in stress-free cells, against alloy films' coercive fields: 4.0 times as large on 9 values (mark 50%). This missed our marks. In clamped AlScN it's 6 times. Films switch by nuclei and moving walls. That slope's relative changes, against those of coercive fields: the changes are 39% off; 12 of 14 go the right way. This met our marks."], "members": [{"member": "n = 0 (Al32Sc16N48)", "r²SCAN+rVV10": 81.8, "r²SCAN": 91.2, "PBEsol": 52.7, "LDA": 46.0, "HSE06": 80.3}, {"member": "n = 1 (Al28Sc16Ge3N48)", "r²SCAN+rVV10": 102.6, "r²SCAN": 112.2, "PBEsol": 70.9, "LDA": 64.6, "HSE06": 102.3}, {"member": "n = 2 (Al24Sc16Ge6N48)", "r²SCAN+rVV10": 112.0, "r²SCAN": 122.8, "PBEsol": 78.3, "LDA": 71.4, "HSE06": 113.2}, {"member": "n = 3 (Al20Sc16Ge9N48)", "r²SCAN+rVV10": 123.0, "r²SCAN": 131.7, "PBEsol": 90.0, "LDA": 85.9, "HSE06": 122.7}], "agreement": {"margin": 2.0, "all methods": {"on_each_member's_sign": {"agree": 4, "disagree": 0}, "on_each_pair's_order": {"agree": 6, "disagree": 0}}, "r²SCAN against r²SCAN+rVV10": {"on_each_member's_sign": {"agree": 4, "disagree": 0}, "on_each_pair's_order": {"agree": 6, "disagree": 0}, "mean_difference": 9.62, "mean_absolute_difference_as_percent_of_the_mean_size": 9.2, "mean_absolute_difference_in_changes_between_members_as_percent_of_their_mean_size": 4.9}, "PBEsol against r²SCAN+rVV10": {"on_each_member's_sign": {"agree": 4, "disagree": 0}, "on_each_pair's_order": {"agree": 6, "disagree": 0}, "mean_difference": -31.9, "mean_absolute_difference_as_percent_of_the_mean_size": 30.4, "mean_absolute_difference_in_changes_between_members_as_percent_of_their_mean_size": 11.4}, "LDA against r²SCAN+rVV10": {"on_each_member's_sign": {"agree": 4, "disagree": 0}, "on_each_pair's_order": {"agree": 6, "disagree": 0}, "mean_difference": -37.9, "mean_absolute_difference_as_percent_of_the_mean_size": 36.1, "mean_absolute_difference_in_changes_between_members_as_percent_of_their_mean_size": 11.5}, "HSE06 against r²SCAN+rVV10": {"on_each_member's_sign": {"agree": 4, "disagree": 0}, "on_each_pair's_order": {"agree": 6, "disagree": 0}, "mean_difference": -0.225, "mean_absolute_difference_as_percent_of_the_mean_size": 0.8, "mean_absolute_difference_in_changes_between_members_as_percent_of_their_mean_size": 6.1}}}, {"quantity": "the barrier on the lowest free path found, in meV per formula unit", "methods_and_checks": ["DFT, from structures that the learned potential PET-MAD proposed. Each semilocal functional has its own relaxations, and any other method is a single point on those of r²SCAN+rVV10. A barrier is its top over the starting state, so it leaves out the larger climb from any lower structure on the way. On a free path the rows of atoms needn't reverse in step, so its barrier depends on the cell's size. The main method is r²SCAN+rVV10. The other methods have only the saddle that is highest in the main one. Barriers have no measured values. The nearest checks against measurements follow, for r²SCAN+rVV10. The steepest slope of a uniform reversal's energy against its polarisation, in stress-free cells, against alloy films' coercive fields: 4.0 times as large on 9 values (mark 50%). This missed our marks. In clamped AlScN it's 6 times. Films switch by nuclei and moving walls. That slope's relative changes, against those of coercive fields: the changes are 39% off; 12 of 14 go the right way. This met our marks."], "members": [{"member": "n = 0 (Al32Sc16N48)", "r²SCAN+rVV10": 60.0, "r²SCAN": 58.1, "PBEsol": 56.9, "HSE06": 56.9}, {"member": "n = 1 (Al28Sc16Ge3N48)", "r²SCAN+rVV10": 64.6, "r²SCAN": 63.7, "PBEsol": 59.7, "LDA": 59.5, "HSE06": 62.3}, {"member": "n = 2 (Al24Sc16Ge6N48)", "r²SCAN+rVV10": 49.5, "r²SCAN": 49.7, "PBEsol": 43.6, "LDA": 42.4, "HSE06": 47.4}, {"member": "n = 3 (Al20Sc16Ge9N48)", "r²SCAN+rVV10": 51.8, "r²SCAN": 50.2, "PBEsol": 48.4, "LDA": 49.9, "HSE06": 48.8}]}, {"quantity": "the polarisation that reverses by the layered hexagonal structure, in μC/cm²", "methods_and_checks": ["DFT, from structures that the learned potential PET-MAD proposed. Each semilocal functional has its own relaxations, and any other method is a single point on those of r²SCAN+rVV10. The nearest checks against measurements follow, for r²SCAN+rVV10. The polarisation, against the remanent one of AlScN, AlBN, AlYN, AlGdN, GaScN and ZnMgO films: 7% off on 15 values (mark 10%); the changes are 37% off; 6 of 6 go the right way. This met our marks."], "members": [{"member": "n = 0 (Al32Sc16N48)", "r²SCAN+rVV10": 110.5, "r²SCAN": 111.3, "PBEsol": 108.4, "LDA": 108.6}, {"member": "n = 1 (Al28Sc16Ge3N48)", "r²SCAN+rVV10": 108.7, "r²SCAN": 109.4, "PBEsol": 107.1, "LDA": 107.5}, {"member": "n = 2 (Al24Sc16Ge6N48)", "r²SCAN+rVV10": 107.7, "r²SCAN": 108.5, "PBEsol": 106.2, "LDA": 106.4}, {"member": "n = 3 (Al20Sc16Ge9N48)", "r²SCAN+rVV10": 102.8, "r²SCAN": 103.4, "PBEsol": 101.2, "LDA": 101.8}], "agreement": {"margin": 0.3, "all methods": {"on_each_member's_sign": {"agree": 4, "disagree": 0}, "on_each_pair's_order": {"agree": 6, "disagree": 0}}, "r²SCAN against r²SCAN+rVV10": {"on_each_member's_sign": {"agree": 4, "disagree": 0}, "on_each_pair's_order": {"agree": 6, "disagree": 0}, "mean_difference": 0.725, "mean_absolute_difference_as_percent_of_the_mean_size": 0.7, "mean_absolute_difference_in_changes_between_members_as_percent_of_their_mean_size": 2.9}, "PBEsol against r²SCAN+rVV10": {"on_each_member's_sign": {"agree": 4, "disagree": 0}, "on_each_pair's_order": {"agree": 6, "disagree": 0}, "mean_difference": -1.7, "mean_absolute_difference_as_percent_of_the_mean_size": 1.6, "mean_absolute_difference_in_changes_between_members_as_percent_of_their_mean_size": 7.5}, "LDA against r²SCAN+rVV10": {"on_each_member's_sign": {"agree": 4, "disagree": 0}, "on_each_pair's_order": {"agree": 6, "disagree": 0}, "mean_difference": -1.35, "mean_absolute_difference_as_percent_of_the_mean_size": 1.3, "mean_absolute_difference_in_changes_between_members_as_percent_of_their_mean_size": 11.6}}}]}